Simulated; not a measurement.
{"formula": "BiCrO4F", "space_group": "C2/m", "property": "surface energy and band edges", "of": {"face": "(2 0 -1)", "termination": "O, with Bi at 0.14 Å beneath it as cut"}, "method": {"name": "r²SCAN on a slab, with HSE06 for the band edges that are marked so", "program": "dft", "known_error": "In our tests on ten faces, ionisation energies were on average 0.4 eV off in HSE06 and 0.8 in r²SCAN, and up to 1.1 and 1.7 too low (MgO), and seven faces' affinities 0.3 and 0.4 eV off on average, and up to 0.9 and 1.2; the surface energy is untested."}, "notes": ["The cut breaks 3.9 Bi–O (2.53 Å) bonds per nm², besides 7.8 Bi–O (2.75 Å) contacts, for the two new faces together.", "The slab is bare and stoichiometric. A learned potential (PET-OMat) chose its cut and starting positions, from which r²SCAN relaxed it, with its middle held. A reconstruction may have been missed."], "structure": {"cell": {"a": 9.503, "b": 7.255, "c": 6.776, "beta": 106.58}, "sites": [["Bi", "4i", 0.2037, 0, 0.1262], ["Cr", "4i", 0.3495, 0, 0.7166], ["O", "4i", 0.2476, 0, 0.4778], ["O", "4i", 0.4801, 0, 0.2741], ["O", "8j", 0.1885, 0.3193, 0.1558], ["F", "4i", 0.0143, 0, 0.8213]], "relaxed_in": "r²SCAN", "starting_structure": "a calculated one from the Alexandria database", "slab": {"atoms": 70, "thickness_A": 21.8, "surface_cell": {"a": 7.25, "b": 7.95, "gamma": 117.1}}}, "values": {"surface_energy_J_per_m2": 0.23, "ionisation_energy_eV": 7.18, "electron_affinity_eV": 4.72, "ionisation_energy_hse06_eV": 7.73, "electron_affinity_hse06_eV": 4.36, "gap_at_face_eV": 2.46, "tensile_surface_stress_averaged_over_directions_N_per_m": 0.2, "outer_atoms_move_out_from_slab_middle_A": {"O": -0.01}}, "ground_state": {"method": "r²SCAN", "program": "dft", "energy_above_hull_meV_per_atom": 0, "magnetic_order": "none"}, "notes_on_the_results": {"notes": ["The values leave out spin–orbit coupling, which takes the crystal's gap from 2.46 to 2.39 eV, and can move both band edges.", "The remaining notes are on the crystal's structure and ground state.", "Without spin–orbit coupling, a wide gap in r²SCAN of an oxide of Bi is typically within about 10% of the measured edge of absorption."]}, "run_times": {"this_property": ["The learned potential PET-OMat, first guess at the structure, which DFT may not use (14 atoms): 11 s on 4 vCPUs (AMD EPYC).", "The learned potential PET-OMat, screening and relaxations of candidate slabs, 3 runs (at most 128 atoms): from 68 s (1 face) to 15 min (12 faces) on 16 vCPUs (AMD EPYC), summing to 19 min.", "r²SCAN relaxation in a fixed cell, 8 runs (9 k-points, cell with vacuum): from 16 s (28 atoms, 7 steps) to 57 s (42 atoms, 10 steps) on 16 vCPUs (Intel Xeon), summing to 5.5 min.", "r²SCAN single point, 7 runs (cell with vacuum): from 13 s (70 atoms, 9 k-points) to 38 s (42 atoms, 12 k-points) on 16 vCPUs, summing to 2.4 min.", "r²SCAN single point, 8 runs: from 7 s (14 atoms, 54 k-points) to 40 s (28 atoms, 6 k-points, cell with vacuum) on 4 vCPUs, summing to 3.3 min.", "r²SCAN single point with band energies, 4 runs (cell with vacuum): from 41 s (42 atoms, 12 k-points, bands at 29 k-points) to 64 s (42 atoms, 16 k-points, bands at 24 k-points) on 16 vCPUs (Intel Xeon), summing to 3.6 min.", "r²SCAN single point with band energies, 2 runs (14 atoms, bands at 1 k-point): 5 s (48 k-points) and 5 s (45 k-points) on 4 vCPUs (AMD EPYC).", "HSE06 single point with band energies (14 atoms, 48 k-points, bands at 4 k-points): 27 s on 16 vCPUs (Intel Xeon).", "HSE06 single point, 4 runs (cell with vacuum): from 27 s to 39 s (both of those: 28 atoms, 6 k-points) on 16 vCPUs (Intel Xeon), summing to 2.3 min.", "Together these used 9.1 vCPU-hours.", "These runs were for 4 cuts of its faces together."]}}